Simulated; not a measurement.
{"molecule": "Mo(CO)5(py)", "what": "The cross section and rate for the ionisation of pentacarbonyl(pyridine)molybdenum by electrons, with its polarisability, in the gas", "formula": "C10H5MoNO5", "ligands": {"CO": "carbonyl", "py": "pyridine"}, "about": "Each species is calculated as one molecule in vacuum, in its lowest form found. Molecules are chosen to fill series, and some have never been made.", "series": ["The ions of Mo(CO)5L (L neutral), in the gas"], "method": {"structure": "The lowest form found of the neutral, a singlet, from starts that the learned potential OrbMol-v2 proposed. It was relaxed in ωB97X-D3(BJ), in PySCF.", "cross_section": "The binary-encounter-Bethe (BEB) model of Kim and Rudd (Phys. Rev. A 50, 3954), a formula with no fitted constant, on the binding and kinetic energies of Hartree–Fock orbitals from PySCF 2.15.1. Those are in def2-TZVP. The level with the largest share (99%) of the orbital that ωB97X-D3(BJ)'s ion lacks is moved to ωB97M-V's vertical ionisation energy, as is any that lies above that, and the others keep Hartree–Fock's energies, which are often too deep. The rates depend strongly on those levels, so they're rougher than the peak. It's the total over all the ions that a collision gives, but leaves out excitation followed by autoionisation. Orbitals of like energies are listed together. Atoms beyond Ne have that basis uncontracted, and SBKJC core potentials, after Huo and Kim (Chem. Phys. Lett. 319, 576). Ionisation from those cores is left out.", "on_G₀W₀'s_levels": "The same sum, on ωB97X-D3(BJ)'s orbitals in that basis, with their binding energies from PySCF's G₀W₀ (density-fitted, by analytic continuation), and with no level moved. Each estimates a band of the photoelectron spectrum, without spin–orbit coupling, though beyond about 20 eV a real band often breaks up into satellites. Levels that DFT puts deeper than 40 eV only keep DFT's energies, and are marked so. A level's make-up is Löwdin's, in the free atoms' orbitals.", "dipole_and_polarisability": "ωB97M-V without its VV10 term, in PySCF, with all electrons in x2c-TZVPPall and diffuse functions. The polarisability is the electronic part alone, from the dipole in small static fields."}, "checks_against_measurements": ["On 1 measured peak cross section of a transition metal's compound, BEB on Hartree–Fock's levels is off by 0.30 Å² (2.0%), but that is too few to judge. BEB on G₀W₀'s levels is off by 9.7%.", "The rates, and the cross sections away from the peak, aren't checked.", "On 23 measured first photoelectron bands of transition metals' compounds (mostly closed shells), G₀W₀ is off by a mean of 0.25 eV (2.6%) and at most 0.7 eV, which passes the limit of 5% that was set beforehand. Their deeper levels aren't checked.", "On 16 measured polarisabilities (of hydrides, halides, three metallocenes and OsO4), ωB97M-V is off by a mean of 0.31 Å³ (3.6%), which passes the limit of 6% that was set beforehand, as do its trends. It had no case like this one, so this counts as unchecked."], "doubts": ["Some of these results are doubtful; see the notes after them."], "vertical_ionisation_energy_eV": {"ωB97M-V": 7.19, "PBE0-D3(BJ)": 7.49, "r²SCAN-D4": 7.61, "B2GP-PLYP-D3(BJ)": 7.6}, "Hartree–Fock_orbitals_[binding_eV,kinetic_eV,electrons]": [[7.8, 44.9, 2, "moved to the ionisation energy"], [8.0, 45.3, 2], [8.2, 43.4, 2], [10.5, 28.7, 2], [11.8, 32.0, 2], [13.4, 48.2, 2], [15.2, 40.0, 2], [15.4, 50.3, 4], [15.9, 49.5, 2], [16.1, 38.6, 2], [16.3, 46.7, 2], [16.3, 52.3, 2], [17.0, 41.7, 2], [17.0, 53.2, 6], [17.2, 49.2, 10], [17.4, 49.3, 2], [17.5, 37.3, 2], [18.4, 48.1, 2], [18.7, 34.9, 2], [19.2, 42.3, 2], [20.7, 48.8, 4], [21.5, 70.1, 6], [22.1, 59.5, 2], [24.5, 42.2, 4], [29.2, 43.8, 2], [30.7, 44.4, 2], [35.6, 49.3, 2], [39.6, 76.9, 2], [40.7, 77.4, 8], [49.3, 49.0, 6], [80.4, 32.6, 2], [308.3, 436.0, 20], [425.3, 601.9, 2], [561.5, 794.4, 10]], "BEB_cross_section_Å²": {"8 eV": 0.185, "10 eV": 1.32, "12 eV": 2.61, "15 eV": 4.64, "20 eV": 9.26, "30 eV": 18.3, "50 eV": 26.7, "70 eV": 29.3, "100 eV": 29.4, "200 eV": 24.5, "500 eV": 15.0, "1000 eV": 9.22}, "its_peak": {"eV": 86, "Å²": 29.6}, "BEB_rate_coefficient_for_Maxwellian_electrons_m³_per_s": {"kT = 2 eV": {"value": 1.5e-15, "with_the_methods'_highest_and_lowest_ionisation_energies": [1.3e-15, 1.5e-15]}, "kT = 3 eV": {"value": 7.9e-15, "with_the_methods'_highest_and_lowest_ionisation_energies": [7.4e-15, 7.9e-15]}, "kT = 5 eV": {"value": 4e-14, "with_the_methods'_highest_and_lowest_ionisation_energies": [3.9e-14, 4e-14]}, "kT = 10 eV": {"value": 1.9e-13, "with_the_methods'_highest_and_lowest_ionisation_energies": [1.9e-13, 1.9e-13]}}, "on_G₀W₀'s_levels": {"G₀W₀_levels_[binding_eV,kinetic_eV,electrons,make-up]": [[7.3, 47.7, 4, "64% Mo 4d, 20% O 2p"], [7.7, 46.8, 2, "63% Mo 4d, 23% O 2p"], [10.5, 31.0, 2, "98% C 2p"], [11.4, 34.9, 2, "67% C 2p, 27% N 2p"], [11.7, 49.6, 2, "45% N 2p, 28% C 2p"], [13.2, 51.7, 4, "38% C 2s, 30% C 2p"], [13.8, 50.6, 2, "30% C 2p, 24% O 2p"], [13.9, 41.2, 2, "56% C 2p, 26% H 1s"], [14.4, 53.5, 4, "65% O 2p, 30% C 2p"], [14.7, 39.1, 2, "51% C 2p, 24% O 2p"], [14.9, 53.7, 4, "50% O 2p, 24% C 2p"], [15.0, 43.5, 2, "40% C 2p"], [15.3, 51.1, 10, "58% O 2p, 34% C 2p"], [15.4, 47.0, 4, "52% O 2p, 36% C 2p"], [15.7, 51.6, 2, "37% O 2p, 25% C 2p"], [15.8, 38.9, 2, "58% C 2p, 20% O 2p"], [17.0, 35.9, 2, "42% C 2p, 36% H 1s"], [17.1, 42.7, 2, "74% C 2p"], [17.6, 67.4, 2, "49% O 2p, 20% C 2s"], [18.3, 70.3, 6, "56% O 2p, 21% O 2s"], [18.5, 36.6, 2, "44% C 2p"], [18.8, 49.9, 2, "24% O 2p, 24% C 2s"], [21.4, 42.9, 4, "42% C 2p, 29% C 2s"], [25.1, 44.8, 2, "59% C 2s"], [26.1, 45.6, 2, "55% C 2s, 26% C 2p"], [30.0, 50.0, 2, "37% N 2s, 34% C 2s"], [33.2, 78.0, 2, "58% O 2s"], [34.1, 78.6, 8, "58% O 2s"], [44.0, 49.3, 6, "96% Mo 4p", "DFT's"], [71.0, 32.9, 2, "93% Mo 4s", "DFT's"], [281.9, 435.4, 20, "99% C 1s", "DFT's"], [394.0, 601.4, 2, "100% N 1s", "DFT's"], [524.8, 793.7, 10, "100% O 1s", "DFT's"]], "BEB_cross_section_Å²": {"8 eV": 0.378, "10 eV": 1.65, "12 eV": 3.03, "15 eV": 5.59, "20 eV": 12.4, "30 eV": 22.9, "50 eV": 32.2, "70 eV": 34.8, "100 eV": 34.6, "200 eV": 28.4, "500 eV": 17.2, "1000 eV": 10.5}, "its_peak": {"eV": 81, "Å²": 35.0}, "BEB_rate_coefficient_for_Maxwellian_electrons_m³_per_s": {"kT = 2 eV": 1.8e-15, "kT = 3 eV": 1e-14, "kT = 5 eV": 5.1e-14, "kT = 10 eV": 2.4e-13}, "agreement": "Its first level, at 7.22 eV, is within 1% of ωB97M-V's vertical ionisation energy without its spin–orbit shift. Its peak is 18% above that on Hartree–Fock's levels, and its rate at kT = 3 eV is 26% above theirs."}, "in_ωB97M-V": {"dipole_moment_D": 7.72, "mean_polarisability_Å³": 28.5}, "atoms_in_ωB97X-D3(BJ)_Å": "Mo 0.000 0.000 0.000; C 1.857 0.317 -0.606; O 2.937 0.502 -0.960; C -0.399 -0.876 -1.809; O -0.576 -1.355 -2.833; C 0.472 0.888 1.786; O 0.774 1.390 2.769; C 0.598 -1.818 0.733; O 0.978 -2.822 1.129; C -0.513 1.833 -0.762; O -0.754 2.860 -1.205; C -3.202 -0.091 -0.091; C -4.523 -0.300 0.293; C -4.780 -0.824 1.559; C -3.698 -1.116 2.388; C -2.410 -0.874 1.921; N -2.159 -0.370 0.704; H -2.961 0.316 -1.075; H -5.332 -0.053 -0.397; H -5.805 -1.001 1.894; H -3.841 -1.528 3.389; H -1.537 -1.090 2.540", "notes_on_the_results": {"doubts": ["ωB97M-V lies 0.31 eV outside the other functionals' range for the vertical ionisation energy, so the main value is unsure. In smaller compounds of transition metals where it did so, CCSD(T) usually lay towards the others."]}, "run_times": ["ωB97X-D3(BJ) relaxations of a neutral species, with its vibrations, and its single points in four functionals and with spin–orbit coupling, and its ions at that structure, its Hartree–Fock orbitals and its dipole in small fields, in PySCF (22 atoms): 3,604 s on 16 vCPUs (AMD EPYC).", "ωB97X-D3(BJ) single points of a neutral and its cation, with the neutral's Hartree–Fock orbitals and G0W0 levels, in PySCF (22 atoms): 1,420 s on 32 vCPUs (AMD EPYC)."]}